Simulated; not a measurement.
{"formula": "TaCo2Cu", "space_group": "P4/mmm", "property": "Bader charges", "method": {"name": "r²SCAN, with Bader's analysis of the density", "program": "our DFT code", "known_error": "In our tests on over 100 crystals, our DFT code's and VASP's mean charges of an element differed by 0.01 e in the median, and by about 0.3 e at most, in perchlorates, where our DFT code's match a calculation with all the electrons."}, "notes": ["A Bader charge is not an oxidation state: in a salt it's usually smaller, and in an alloy it also counts how the atoms share the space.", "Our own script averages the atoms' charges, and gives any maximum of the density on a bond between two like atoms of a non-metal or metalloid to those atoms.", "Electrons between the atoms, as in an electride, count as an atom's unless the density has a maximum there.", "The values leave out spin–orbit coupling.", "The remaining notes are on the crystal's structure and ground state.", "r²SCAN puts the magnetic metals Cr, Fe and Co too low in energy beside many of their compounds, so one that has been made can seem unstable, most of all where that element is among its competing phases."], "caution": "The crystal's structure or ground state is in some doubt; see the notes after the results.", "structure": {"cell": {"a": 3.81, "c": 3.334}, "sites": [["Ta", "1a", 0, 0, 0], ["Co", "2e", 0, 0.5, 0.5], ["Cu", "1c", 0.5, 0.5, 0]], "relaxed_in": "r²SCAN", "starting_structure": "a calculated one from the Alexandria database"}, "values": {"mean_charges_e": {"Ta": 1.22, "Co": -0.47, "Cu": -0.29}, "mean_basin_volumes_Å3": {"Ta": 12.7, "Co": 12.1, "Cu": 11.6}}, "ground_state": {"method": "r²SCAN", "program": "our DFT code", "energy_above_hull_meV_per_atom": 92, "magnetic_order": "antiferromagnetic"}, "notes_on_the_results": {"notes": ["The remaining notes are on the crystal's structure and ground state.", "Another structure of this formula, one built by analogy with a form of TaRh₂Cu, in space group Fm-3m, lies 58 meV per atom below the crystal.", "DFT often gives a metal weak moments that the real one lacks, so this one's may not be real."]}, "run_times": {"this_property": ["Our DFT code, r²SCAN single point with Bader charges (8 atoms, 2,250 k-points, spin-polarised): 38 s on 16 vCPUs (AMD EPYC)."]}}